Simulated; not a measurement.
{"formula": "BeSiP2", "space_group": "I-42d", "property": "self-trapping of a carrier as a small polaron", "of": {"carrier": "hole"}, "method": {"name": "r²SCAN supercell at one k-point, searched from several distortions in PBEsol, with the carrier's self-interaction avoided by taking its energy from an orbital of the distorted, neutral cell and its forces from a run with a twentieth of it", "program": "VASP 6.6.1, with our DFT code for the permittivities", "known_error": "In 34 cases in oxides and halides, of which only three were free holes, it agreed with measurement on whether a carrier traps itself."}, "notes": ["A starting distortion around a single atom was calculated for P, and for no other element.", "The remaining notes are on the crystal's structure and ground state.", "The gap in r²SCAN is typically 20 to 30% too narrow, by our tests."], "structure": {"cell": {"a": 5.117, "c": 10.201}, "sites": [["Be", "4a", 0, 0, 0], ["Si", "4b", 0, 0, 0.5], ["P", "8d", 0.2367, 0.25, 0.125]], "relaxed_in": "r²SCAN", "starting_structure": "a calculated one from the Alexandria database"}, "values": {"trapping_energy_eV": 0.0}, "ground_state": {"method": "r²SCAN", "program": "our DFT code", "energy_above_hull_meV_per_atom": 0, "magnetic_order": "none"}, "notes_on_the_results": {"notes": ["The supercell has 48 atoms, and its images lie 9.6 Å apart. In that cell, at one mean-value k-point, away from Γ, VASP relaxed one starting distortion with PBEsol, in which it never bound the hole, and then that one with r²SCAN. In r²SCAN, at that k-point, the undistorted cell's highest filled orbital is 77% on P, 13% on Be and 10% on Si, counting only what lies within spheres about the atoms.", "No self-trapped hole was found. From the likeliest starting structure it spread too far to count as localised in both functionals, even when the forces that it exerts on the atoms were artificially increased. So the trapping energy is given as 0. A large polaron, wider than the cell, isn't ruled out."]}, "run_times": {"this_property": ["Our DFT code, r²SCAN single point (8 atoms, 75 k-points): 4 s on 4 vCPUs (Intel Xeon 6975P-C).", "Our DFT code, r²SCAN DFPT Γ-point phonons, permittivity and Born charges with their ground state (8 atoms, 200 k-points, 600-point k-mesh for the density and further k-points of its own for the field's response): 17 s on 16 vCPUs (AMD EPYC)."]}}